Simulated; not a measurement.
{"formula": "La3AgSiS7", "space_group": "P6_3", "property": "point defect", "of": {"defect": "P on Si's site"}, "method": {"name": "HSE06 supercell at one k-point, with the atoms held where r²SCAN left them after a search in PBEsol, and corrected for its size", "program": "VASP 6.6.1, with our DFT code for the band gap and the permittivities, and pydefect 0.10.1 for the correction"}, "notes": ["Charges from +1 to −3 were calculated, in a supercell of 48 atoms whose images lie 10.5 Å apart. There, at one mean-value k-point, away from Γ, VASP relaxed 23 defect structures with PBEsol, and then, with r²SCAN, the best at each charge that the defect held. A relaxation stops, often at its first step in the second functional, once it is predicted to gain under 4 meV more in the first or 8 meV in the second, and that gain is counted. One that runs out of steps may have up to 50 meV left. The size correction (after Kumagai and Oba) uses a static permittivity of 14.9 to 15.6 by axis.", "Only the nearest neighbours are listed, so longer bonds may be left out.", "The remaining notes are on the crystal's structure and ground state.", "r²SCAN puts Cu's and Ag's filled d levels too high, so such a compound's gap is typically 0.6 to 1.1 eV too narrow, and can close."], "caution": "Some of these results are doubtful; see the notes after them.", "values": {"host_band_gap_eV": 2.8, "stable_charges": null, "transition_levels": [{"charges": "+1/-1", "above_valence_band_eV": null, "below_conduction_band_eV": null}, {"charges": "-1/-3", "above_valence_band_eV": null, "below_conduction_band_eV": null}]}, "structure": {"cell": {"a": 10.497, "c": 5.817}, "sites": [["Ag", "2a", 0, 0, 0], ["La", "6c", 0.121, 0.3596, 0.0363], ["Si", "2b", "1/3", "2/3", 0.6251], ["S", "2b", "1/3", "2/3", 0.2638], ["S", "6c", 0.0868, 0.2637, 0.5243], ["S", "6c", 0.1194, 0.5935, 0.7659]], "relaxed_in": "r²SCAN", "starting_structure": "a measured one from the Crystallography Open Database"}, "ground_state": {"method": "r²SCAN", "program": "our DFT code", "energy_above_hull_meV_per_atom": 0, "magnetic_order": "none"}, "notes_on_the_results": {"notes": ["VASP then ran HSE06 on four of the defect's structures and on the perfect cell, with the atoms held. Those are the states that were stable in r²SCAN or might become so, and the hybrid hasn't tested any other charge. The valence-band top is the perfect cell's highest level, moved by r²SCAN's step from its k-point to the true top, and the gap of 2.8 eV is HSE06's by our DFT code.", "As the Fermi level rises through the gap, the defect's charge seems to go from +1 to −1, then −3. (+1/−1) isn't settled: at a charge of 0, the search for a trapped electron found only one that has at most a quarter of its orbital on any one atom, and whose depth this method can't give. Such a carrier can still be a small polaron that one atom shares with its neighbours. By r²SCAN or r²SCAN+rVV10, with the self-interaction taken out, most that we examined had over two thirds of their orbital on seven atoms. Whatever that state's energy, the charges +1 and −1 cross 2.31 eV above the valence-band top and 0.49 eV below the conduction-band bottom, so the donor level is at least that deep. The charge of −1 may not be stable at all, since the state at a charge of 0 may lie lower. (−1/−3) isn't settled, and came out 2.68 eV above the valence-band top and 0.12 eV below the conduction-band bottom. It takes more than one electron at once (negative U), and there the charge −2 lies 0.38 eV higher.", "Counting from the valence-band top, the study from r²SCAN's energies, in the same gap, has (+1/−1) unsettled at 2.23 eV; (−1/−3) at 2.61 eV.", "At a charge of +1, it has 4 S at 2.02 to 2.06 Å, where Si had 4 S at 2.10 to 2.14 Å. At a charge of −1, it has 3 S at 2.07 to 2.14 Å, where Si had 4 S at 2.10 to 2.14 Å (of which 1 S is now 3.71 Å away), and lies 1.2 Å off the site, and one S atom has moved 0.8 Å off its site. At a charge of −3, it has 2 S at 2.06 to 2.16 Å, where Si had 4 S at 2.10 to 2.14 Å (of which 2 S are now 3.75 to 4.06 Å away), and lies 1.9 Å off the site, and one S atom has moved 1.1 Å off its site.", "Much of the conduction-band bottom lies on La, whose 4f levels r²SCAN misplaces, so the defect's levels are less sure than usual. That near the conduction-band bottom, and at so high a charge, (−1/−3) may not lie in the gap at all, given the error of the correction for the cell's size.", "HSE06 often makes so wide a gap too narrow, by a few tenths of an eV or, in the widest, by over 2 eV, so levels may lie further from one edge or both than is given, and one just inside the true gap may be missed."], "on_the_method": {"known_error": "Twenty donors' levels were 0.13 eV from measured ones on average, but the eight deeper than 0.1 eV were 0.3 off and the worst 1.2."}}, "run_times": {"this_property": ["Our DFT code, r²SCAN single point (24 atoms, 36 k-points): 22 s on 4 vCPUs (AMD EPYC).", "Our DFT code, HSE06 single point with band energies (24 atoms, 36 k-points, bands at 2 k-points): 3.0 min on 32 vCPUs (AMD EPYC).", "Our DFT code, r²SCAN single point with band energies (24 atoms, 45 k-points, bands at 4 k-points): 31 s on 4 vCPUs (AMD EPYC).", "Our DFT code, r²SCAN DFPT Γ-point phonons, permittivity and Born charges with their ground state (24 atoms, 45 k-points, further k-points of its own for the field's response): 2.6 min on 16 vCPUs (AMD EPYC).", "pydefect, finite-size charge corrections, 31 runs: 2 to 4 s each on 4 vCPUs, summing to 71 s.", "Its runs, timed or not, include those on the perfect crystal, and the semilocal search for the defect's structures."]}}